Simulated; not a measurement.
{"formula": "CoNi3Si8", "space_group": "Pm-3m", "property": "dilute substitutional solute", "of": {"solute": "Ga"}, "method": {"name": "r²SCAN supercell, relaxed in a fixed cell and corrected for its strain", "program": "dft", "known_error": "In pure non-magnetic metals, plain r²SCAN missed 22 measured heats of solution by 0.13 eV on average and up to 0.5, 32 changes of volume by 0.6 Å³ and up to 3.8, with transition metals' the worst, and 18 bindings with a vacancy by 0.07 eV and up to 0.2, and all three heats at saturation were 0.3 to 0.7 eV too high; no compound was checked."}, "notes": ["One atom of Ga took the place of one of Si or Ni or Co in a supercell of 48 atoms that repeats every 9.3 Å, and the atoms were relaxed in the fixed cell. Each of three unlike sites was calculated.", "No site between the atoms was calculated. Each relaxation kept its starting symmetry, so a lower form with less would have been missed. Zero-point motion and the entropy of vibrations are left out."], "values": {"replaces": "Si", "heat_of_solution_from_its_element_eV": -0.28, "chemical_potential_of_the_replaced_atom_for_that_heat_from_its_element_eV": -0.21, "heat_of_solution_at_saturation_eV": -0.11, "change_of_volume_Å3_per_solute_atom": 2.3, "strongest_binding_with_a_neighbouring_vacancy_that_is_not_rare_at_that_chemical_potential_eV": -0.18, "that_vacancy_is_of": "Si"}, "structure": {"cell": {"a": 5.351}, "sites": [["Co", "1a", 0, 0, 0], ["Ni", "3c", 0, 0.5, 0.5], ["Si", "8g", 0.2481, 0.2481, 0.2481]], "relaxed_in": "r²SCAN", "starting_structure": "an ordered model of a disordered alloy, made by putting other elements into a structure from the Materials Project or the Crystallography Open Database and relaxing it with the learned potential PET-OMat"}, "ground_state": {"method": "r²SCAN", "program": "dft", "energy_above_hull_meV_per_atom": 0, "magnetic_order": "none"}, "notes_on_the_results": {"notes": ["Its heat of solution on Si is −0.28 eV, counted from α-Ga (space group Cmce), so dissolving it gives off heat. That is for the growth of the host that favours the solute most, with a chemical potential, counted from the element at 0 K, of −0.21 eV for Si, in equilibrium with solid CoNiSi₄ from the Materials Project and solid NiSi from the Materials Project. It would be 2.92 eV on Ni and 3.18 eV on Co, in the growth that favours each. So those differences aren't site preferences. In a growth in which the host is poorest in Si, the Ga prefers the site of Si to that of Ni by 3.63 eV. In a growth in which the host is poorest in Ni, the Ga prefers the site of Si to that of Ni by 3.00 eV. In a growth in which the host is poorest in Co, the Ga prefers the site of Si to that of Ni by 3.11 eV. At saturation the heat on Si is −0.11 eV, with chemical potentials, counted from the elements at 0 K, of 0.00 eV for Ga and −0.04 eV for Si, in equilibrium with solid CoNiSi₄ from the Materials Project and solid Ni₂GaSi₃ from our own calculations. That heat depends on how stable solid Ni₂GaSi₃ really is, for which only a predicted structure was used. With little or no cost even then, it may dissolve far beyond the dilute limit, or form a compound that isn't listed.", "Relaxing moves the nearest atoms: 1 Co by 0.08 Å outwards; 3 Ni by 0.07 Å outwards on average; 6 Si by under 0.01 Å on average. By the cell's stress and the host's bulk modulus, each atom of Ga would swell the crystal by 2.3 Å³, or 18% of a mean atom's volume. No moment was put on the solute.", "Its binding energy with a vacancy of Si at 2.65 Å is −0.18 eV, so they repel. There the Ga, which is on Si, moves 0.06 Å towards the empty site. With other neighbours it is 0.31 eV for Co at 2.30 Å, 0.12 eV for Ni at 2.32 Å and −0.18 eV for Si at 2.70 Å. Each is counted from the solute and the vacancy in cells of their own, with every cell corrected for its strain. A lone vacancy takes 1.17 eV on Si, 2.08 eV on Ni and 2.56 eV on Co, in the growth for which the heat of solution is given. A kind that takes over 0.3 eV more than the cheapest is rare, and its binding doesn't count."]}, "run_times": {"this_property": ["Choice of a supercell: 2 s on 16 vCPUs (AMD EPYC).", "r²SCAN single point, 3 runs (12 atoms, 1,372 k-points): 10 to 15 s each on 4 vCPUs (AMD EPYC), summing to 39 s.", "r²SCAN single point, 20 runs: from 14 s (47 atoms, 3×3×3 k-mesh, spin-polarised) to 3.6 min (47 atoms, 7×7×7 k-mesh) on 16 vCPUs (AMD EPYC), summing to 22 min.", "r²SCAN relaxation in a fixed cell, 20 runs (3×3×3 k-mesh): from 9 s (48 atoms, 4 steps) to 71 s (47 atoms, 5 steps) on 16 vCPUs, summing to 8.6 min.", "Together these used 8.2 vCPU-hours.", "Its runs, timed or not, include those on the perfect crystal, but not any shared ones behind its elements' energies and its competing phases."]}}